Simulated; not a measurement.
{"formula": "LaAl6", "space_group": "P4/nbm", "property": "electric field gradients and quadrupole couplings", "method": {"name": "r²SCAN", "program": "dft", "known_error": "In our tests on 74 crystals, 83 quadrupole couplings of various elements lay typically 10% from the measured ones, and within 25% four times in five, though small ones can be far off."}, "notes": ["The gradients are for atoms at rest. Vzz is the tensor's principal value of largest size. A coupling is the size of eQVzz/h, for the isotope's tabulated quadrupole moment Q (Stone, IAEA, INDC(NDS)-0833, 2021). A site's number counts its element's sites in the structure's order."], "caution": "Some of these results are doubtful; see the notes after them.", "structure": {"origin_choice": 2, "cell": {"a": 5.998, "c": 8.013}, "sites": [["La", "2c", 0.75, 0.25, 0], ["Al", "4g", 0.25, 0.25, 0.1623], ["Al", "8m", 0.0653, 0.9347, 0.3543]], "relaxed_in": "r²SCAN", "starting_structure": "a guess, made by putting other elements into another crystal's structure, and relaxing or resizing it with learned potentials"}, "values": {"sites": {"La": {"Vzz_1e21_V_per_m2": 2.02, "asymmetry": 0.0, "isotope": "139La", "quadrupole_coupling_size_MHz": 10.0, "highest_NQR_line_MHz": 2.15}, "Al1": {"Vzz_1e21_V_per_m2": 0.06, "asymmetry": 0.0, "Vzz_axis": "along c (towards a neighbouring Al)", "isotope": "27Al", "quadrupole_coupling_size_MHz": 0.23, "highest_NQR_line_MHz": 0.069}, "Al2": {"Vzz_1e21_V_per_m2": -2.95, "asymmetry": 0.63, "Vzz_axis": "towards a neighbouring Al", "isotope": "27Al", "quadrupole_coupling_size_MHz": 10.4, "highest_NQR_line_MHz": 2.94}}}, "ground_state": {"method": "r²SCAN", "program": "dft", "energy_above_hull_meV_per_atom": 70, "magnetic_order": "none"}, "notes_on_the_results": {"notes": ["At Al1, a coarser mesh of k-points changes the gradient by 23%.", "By Löwdin's projections, Al1's p orbital along the axis of Vzz holds 0.75 electrons, and the two across it 0.77 each on average; Al2's p orbital along the axis of Vzz holds 0.77 electrons, and the two across it 0.62 each on average. These counts move charge from anions to cations, so they compare only between sites with like neighbours, and to about 0.03 electron. In our tests an imbalance of under 0.2 electron followed the gradient poorly.", "At La, a coarser mesh of k-points may change the gradient by up to a quarter, or by 0.04 × 10²¹ V/m² where it is small."]}, "run_times": {"this_property": ["r²SCAN single point with electric field gradients (14 atoms, 640 k-points): 7 s on 16 vCPUs (AMD EPYC).", "r²SCAN single point with electric field gradients (14 atoms, 294 k-points): 12 s on 4 vCPUs (AMD EPYC).", "r²SCAN single point (14 atoms, 294 k-points): 18 s on 4 vCPUs (AMD EPYC).", "Together these used 3.9 vCPU-minutes."]}}